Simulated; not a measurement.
{"formula": "SrWO4", "space_group": "P4/nbm", "property": "point defect", "of": {"defect": "Li on Sr's site"}, "method": {"name": "HSE06 supercell at one k-point, with the atoms held where r²SCAN left them after a search in PBEsol, and corrected for its size", "program": "VASP 6.6.1, with our DFT code for the band gap and the permittivities, and pydefect 0.10.1 for the correction", "known_error": "Only two deep acceptors' levels were checked, which were 0.06 and 0.13 eV deeper than measured; it binds localised holes less deeply than our study in r²SCAN, by up to 2 eV in the widest gaps."}, "notes": ["Charges from +1 to −1 were calculated, in a supercell of 48 atoms whose images lie 9.7 Å apart. There, at one mean-value k-point, away from Γ, VASP relaxed ten defect structures with PBEsol, and then, with r²SCAN, the best at each charge that the defect held. A relaxation stops, often at its first step in the second functional, once it is predicted to gain under 4 meV more in the first or 8 meV in the second, and that gain is counted. One that runs out of steps may have up to 50 meV left. The size correction (after Kumagai and Oba) uses a static permittivity of 8.8 to 9.4 by axis.", "This Li has no valence electron left to give once the defect's charge is −1, so at +1 the further holes are on the host's atoms. Only the nearest neighbours are listed, so longer bonds may be left out.", "In such a compound of W, HSE06's gap may be too wide as well as too narrow, and the levels' depths err with it.", "The remaining notes are on the crystal's structure and ground state.", "In a wide-gap oxide of Ti, V, Nb, Ta, Mo or W, the gap in r²SCAN is typically 0 to 15% below the measured edge of absorption, by our tests."], "caution": "Some of these results are doubtful; see the notes after them.", "structure": {"origin_choice": 2, "cell": {"a": 5.864, "c": 5.079}, "sites": [["Sr", "2a", 0.25, 0.25, 0], ["W", "2d", 0.75, 0.25, 0.5], ["O", "8m", 0.0825, 0.9175, 0.2777]], "relaxed_in": "r²SCAN", "starting_structure": "a guess, made by putting other elements into another crystal's structure, and relaxing or resizing it with learned potentials"}, "values": {"host_band_gap_eV": 5.34, "stable_charges": [1, -1], "transition_levels": [{"charges": "+1/-1", "above_valence_band_eV": 1.25, "below_conduction_band_eV": 4.09}]}, "ground_state": {"method": "r²SCAN", "program": "our DFT code", "energy_above_hull_meV_per_atom": 46, "magnetic_order": "none"}, "notes_on_the_results": {"notes": ["VASP then ran HSE06 on four of the defect's structures and on the perfect cell, with the atoms held. Those are the states that were stable in r²SCAN or might become so, and the hybrid hasn't tested any other charge. The valence-band top is the perfect cell's highest level, moved by r²SCAN's step from its k-point to the true top, and the gap of 5.3 eV is HSE06's by our DFT code. These values leave out spin–orbit coupling, which narrows the ground state's gap by 0.03 eV.", "As the Fermi level rises through the gap, the defect's charge goes from +1 to −1. (+1/−1) lies 1.25 eV above the valence-band top and 4.09 eV below the conduction-band bottom. It takes more than one electron at once (negative U), and there the charge 0 lies 0.15 eV higher.", "Counting from the valence-band top, the study from r²SCAN's energies, in the same gap, has (+1/0) unsettled at 0.78 eV; (0/−1) at 1.49 eV. That study's energy at a charge of 0 isn't plain r²SCAN's, whose self-interaction tends to spread a carrier. The trapped hole's energy is taken from its orbital, as calculated in the same structure without that carrier.", "At a charge of −1, it has 4 O at 1.98 to 2.67 Å, where Sr had 8 O at 2.60 Å (of which 4 O are now 3.03 to 3.53 Å away), and lies 0.9 Å off the site. At a charge of +1, it has 4 O at 1.98 to 2.64 Å, where Sr had 8 O at 2.60 Å (of which 4 O are now 3.09 to 3.76 Å away), and lies 0.9 Å off the site, and two O have formed a bond of 1.49 Å.", "At a charge of +1, HSE06 leaves a force of 1.2 eV/Å, net of any in the perfect cell, on an atom, so that state might gain up to some tenths of an eV by relaxing. With self-interaction taken out, the study in r²SCAN traps a hole 1.49 eV from the valence-band top, at a charge of 0. Methods can differ by half an eV or more on such a carrier, even on one structure.", "The remaining notes are on the crystal's structure and ground state.", "The crystal's relaxation began in space group P2/c with 12 atoms in the primitive cell, and ended within 0.03 Å of the higher symmetry of space group P4/nbm.", "The crystal lies 46 meV per atom above another structure of this formula, one from the Materials Project in space group I4_1/a."]}, "run_times": {"this_property": ["Our DFT code, r²SCAN single point (12 atoms, 48 k-points): 6 s on 4 vCPUs (AMD EPYC).", "Our DFT code, HSE06 single point with band energies (12 atoms, 36 k-points, bands at 1 k-point): 20 s on 16 vCPUs (AMD EPYC).", "Our DFT code, r²SCAN single point with band energies (12 atoms, 108 k-points, bands at 4 k-points): 7 s on 4 vCPUs (AMD EPYC).", "Our DFT code, r²SCAN DFPT Γ-point phonons, permittivity and Born charges with their ground state (12 atoms, 48 k-points, further k-points of its own for the field's response): 15 s on 16 vCPUs (AMD EPYC).", "pydefect, finite-size charge corrections, 22 runs: 2 to 3 s each on 4 vCPUs (AMD EPYC), summing to 50 s.", "Its runs, timed or not, include those on the perfect crystal, and the semilocal search for the defect's structures."]}}